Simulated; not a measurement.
{"material": "amorphous Si₆₇Ba₃₃ oxide", "nominal_atomic_percent": {"Ba": 12.36, "O": 62.55, "Si": 25.09}, "how_its_cells_were_made": "The learned potential PET-MAD-S 1.6 cooled 6 melts of about 100 atoms (starting temperature 4000 to 4300 K) at 88 to 95 K/ps, with its pressure corrected to DFT's, to 45% of their starting temperature, and then to 300 K in a few ps. VASP, in r²SCAN+rVV10 without spin, then relaxed each glass's atoms and volume at 0 K. Springs kept the hot anions from pairing. So fast a quench leaves more disorder than a real glass has, and the composition may really crystallise or unmix.", "cells": 6, "density": {"method": "The volume that VASP's r²SCAN+rVV10 gave after the learned potential's quench.", "known_error": "It was 4% from the measured density (root mean square) in 45 oxide glasses and dense films.", "g_per_cm3": 3.7}, "thermal_conductivity": {"method": "Calculated by the harmonic theory of Allen and Feldman, in r²SCAN+rVV10 without spin, by our plane-wave PAW DFT code. That relaxed each cell's atoms again at its volume, to 0.003 eV/Å, and found its force constants by perturbation theory, at 500 eV and Γ. They were interpolated to 4×4×4 wavevectors, with the long-ranged forces of the Born charges. A mode's diffusivity sums its couplings to the others by the heat flux, and we gave that sum's delta function a Gaussian's standard deviation of 1.2 to 1.3 meV, which is four spacings of the lower half of the modes. The modes have Bose–Einstein statistics, and the structure is frozen at every temperature. Anharmonicity, the long free paths of sound waves, any electrons' heat and a film's interfaces are left out.", "known_error": "It usually reads low, and it failed its check on films. For about 55 bulk oxide glasses at room temperature, it gave a median 0.8 of the measured value, and 0.65 to 1.1 for eight in ten. About a quarter of those were measured as diffusivities, which we multiplied by our own heat capacities. For 19 oxide and nitride films the median was 0.8 too, but that range was 0.5 to 1.6, and it predicted the changes between one laboratory's films no better than assuming none. In–Zn and In–Ga–Zn oxides read 0.45 to 0.75, and no oxide of Hf or Zr could be checked. Other temperatures are nearly unchecked, and the cold values can be much lower still, as Si₃N₄'s was at 100 K.", "numerical_tests": "In tests on three to fourteen oxide cells each, other k-points, a higher cutoff or HSE06 moved the value at 300 K by under 2%. Twice the atoms moved Al₂O₃'s by 2%, and SiO₂'s by −1 ± 8%. VASP's force constants, with our own sum, agreed within 3% in two cells.", "cautions": ["Some of these results are doubtful; see the notes after them."], "at_300_k_w_per_m_k": 0.546, "its_standard_error_over_the_cells": 0.008, "by_cell_at_300_k_w_per_m_k": {"1": 0.567, "2": 0.529, "3": 0.542, "4": 0.568, "5": 0.549, "6": 0.521}, "thermal_diffusivity_at_300_k_mm2_per_s": 0.304, "by_temperature_w_per_m_k": {"100 K": 0.312, "150 K": 0.401, "200 K": 0.464, "250 K": 0.51, "300 K": 0.546, "400 K": 0.597, "500 K": 0.629, "600 K": 0.651}, "notes_on_the_results": {"cautions": ["In cell 2, some interpolated modes away from Γ are imaginary, and are left out."]}}, "minimum_thermal_conductivity": {"method": "Cahill and Pohl's formula, for comparison, with the speeds of sound from Voigt's averages of VASP's r²SCAN+rVV10 elastic constants. For those a learned potential proposed how the ions follow a strain.", "known_error": "For about 75 oxides and nitrides, the value at 300 K was a median 1.0 times the measured one, and 0.7 to 1.6 for eight in ten. Such cells' Young's moduli average about a fifth under the measured ones, so the speeds are probably a tenth low.", "longitudinal_and_transverse_speeds_km_per_s": [4.5, 2.49], "at_300_k_w_per_m_k": 0.79, "at_high_temperature_w_per_m_k": 0.86}, "thermodynamics": {"method": "Our harmonic sums over the same r²SCAN+rVV10 modes of our DFT code, at constant volume.", "known_error": "They weren't checked against measurements. They leave out anharmonicity, expansion, the glass transition and the configurational entropy.", "heat_capacity_j_per_g_k": {"100 K": 0.22, "150 K": 0.31, "200 K": 0.381, "250 K": 0.438, "300 K": 0.486, "400 K": 0.557, "500 K": 0.604, "600 K": 0.636}, "vibrational_entropy_at_300_k_j_per_k_and_mole_of_atoms": 19.0, "zero_point_energy_mev_per_atom": 87.9}, "vibrations": {"method": "Our sums over the same harmonic r²SCAN+rVV10 modes and Allen–Feldman diffusivities of our DFT code, with the cells pooled. A participation ratio is 1 where all atoms share a mode's energy equally.", "known_error": "They weren't checked against measurements. In four cells of various glasses, VASP's wavenumbers agreed within about 5 cm⁻¹ (root mean square). So small a cell describes the lowest band poorly, and overstates a localised mode's participation ratio.", "columns": ["per cent of the modes", "their mean diffusivity in mm²/s", "per cent of the conductivity at 300 K", "their mean participation ratio at Γ", "per cent of the infrared intensity at Γ, by the Born charges of every cell"], "by_wavenumber_per_cm": {"0 to 100": [12.9, 0.488, 30.9, 0.18, 1.2], "100 to 200": [15.5, 0.343, 25.4, 0.39, 4.4], "200 to 300": [11.4, 0.263, 13.3, 0.4, 2.6], "300 to 400": [11.6, 0.25, 11.5, 0.39, 4.0], "400 to 500": [11.9, 0.253, 10.3, 0.43, 11.6], "500 to 600": [4.8, 0.153, 2.2, 0.32, 3.2], "600 to 700": [4.3, 0.179, 1.8, 0.29, 3.0], "700 to 800": [5.4, 0.15, 1.5, 0.21, 5.8], "800 to 900": [2.2, 0.045, 0.2, 0.09, 3.9], "900 to 1000": [6.8, 0.11, 0.8, 0.14, 26.2], "1000 to 1100": [9.6, 0.207, 1.6, 0.22, 26.2], "1100 to 1200": [3.2, 0.206, 0.4, 0.11, 7.4], "1200 to 1300": [0.2, 0.053, 0.0, 0.03, 0.4]}}, "dielectric_response": {"method": "Perturbation theory in r²SCAN+rVV10 by our DFT code, on a shifted 2×2×2 mesh, with the ions' part from the harmonic modes at Γ. One soft mode can dominate that part in a cell, so these are medians over every cell.", "known_error": "These weren't themselves checked against measurements. In 356 oxide cells both constants were a median 2% above those of a method in VASP, whose static constant erred by about 25% against measured oxides. That one was 1.6 to 1.8 times too high for five of nine films with much La or Zr, and only 0.4 to 0.6 of the four highest measured constants, those of Nb₂O₅, SrTa₂O₆, LaLuO₃ and a bismuth borate.", "electronic_dielectric_constant": 2.67, "static_dielectric_constant": 8.89, "mean_born_charges_e": {"Ba": 2.62, "O": -1.79, "Si": 3.15}}, "run_times": ["r²SCAN+rVV10 relaxation, perturbation theory with a field and Allen–Feldman sums in our DFT code, 6 runs (99 to 101 atoms): 466 to 637 s each on 16 vCPUs (AMD EPYC)."]}